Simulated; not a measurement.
{"formula": "Sr2BiAlS5", "space_group": "Cmc2_1", "property": "dielectric response", "method": {"name": "r²SCAN perturbation theory, at 0 K", "program": "dft", "known_error": "In our tests of r²SCAN on salts of Pb or Bi, without spin–orbit coupling, the static permittivity was typically 17% from the measured one and up to 68% (12 crystals), and no electronic permittivity under 10 was compared with a measurement."}, "notes": ["r²SCAN can greatly overstate the polar distortion of a salt of Pb or Bi, and the frequencies and the static permittivity may then be well off.", "The indices and the reflectance, at normal incidence, hold well below the gap and above the vibrations, and the polarisability is by Clausius and Mossotti's relation. A single permittivity is a mean over directions, and the single index and the reflectance follow from the mean electronic permittivity. The principal indices are listed lowest first, and the birefringence is their spread.", "Tensors have x along a and y in the plane of a and b, and a Born tensor is that of the atom at its site's listed position, with a row for each direction of the field. An element's sites are numbered in the structure's order.", "The listed frequencies are harmonic, at Γ and transverse, with each degenerate set given once. Stability away from Γ wasn't calculated.", "The static permittivity is for a cell that keeps its shape, so it leaves out any part from a piezoelectric strain.", "The remaining notes are on the crystal's structure and ground state.", "Without spin–orbit coupling, the gap in r²SCAN of a compound of Pb, Bi or Po can be far wider than the real one, as it is in PbTe and Bi₂Te₃.", "With spin–orbit coupling a gap in r²SCAN is usually too narrow, so it needn't be nearer the real one than the gap without."], "caution": "Some of these results are doubtful; see the notes after them.", "values": {"static_permittivity": 20.7, "electronic_permittivity": 5.86, "ionic_permittivity": 14.8, "refractive_index": 2.42, "principal_refractive_indices": [2.325, 2.403, 2.528], "birefringence": 0.204, "reflectance_below_the_gap": 0.172, "electronic_polarisability_Å3_per_formula_unit": 32.7, "static_permittivity_tensor": [[28.7, 0, 0], [0, 17.7, 0], [0, 0, 15.7]], "electronic_permittivity_tensor": [[6.39, 0, 0], [0, 5.77, 0], [0, 0, 5.4]], "born_charges_e": [{"site": "Sr1", "mean": 2.67, "tensor": [[2.39, 0, 0], [0, 2.63, 0.19], [0, 0.37, 2.98]]}, {"site": "Sr2", "mean": 2.67, "tensor": [[2.57, 0, 0], [0, 2.77, -0.27], [0, 0.39, 2.68]]}, {"site": "Bi", "mean": 4.19, "tensor": [[5.68, 0, 0], [0, 3.7, -0.51], [0, -0.43, 3.19]]}, {"site": "Al", "mean": 2.4, "tensor": [[2.85, 0, 0], [0, 2.54, 0.07], [0, 0.49, 1.8]]}, {"site": "S1", "mean": -2.24, "tensor": [[-2.62, 0, 0], [0, -2.67, 0.04], [0, -0.06, -1.41]]}, {"site": "S2", "mean": -2.65, "tensor": [[-4.01, 0, 0], [0, -1.28, 0.16], [0, 0.2, -2.67]]}, {"site": "S3", "mean": -2.68, "tensor": [[-3.23, 0, 0], [0, -2.19, -0.34], [0, -0.47, -2.61]]}, {"site": "S4", "mean": -2.29, "tensor": [[-1.76, 0, 0], [0, -3.1, -0.32], [0, -0.08, -1.99]]}, {"site": "S5", "mean": -2.07, "tensor": [[-1.86, 0, 0], [0, -2.38, -0.01], [0, 0.26, -1.97]]}], "infrared_active_frequencies_cm-1": [38, 53, 59, 60, 76, 79, 81, 93, 94, 98, 103, 108, 110, 118, 120, 133, 141, 144, 166, 171, 174, 182, 184, 195, 198, 202, 213, 218, 222, 249, 249, 251, 273, 288, 289, 311, 312, 345, 420, 428, 479, 498], "permittivity_that_each_adds": [0.24, 0.0, 0.04, 1.64, 1.67, 0.06, 0.1, 1.67, 0.12, 1.17, 0.15, 2.7, 0.05, 0.0, 0.73, 0.62, 0.09, 0.02, 0.32, 0.17, 0.03, 0.01, 0.03, 0.34, 0.91, 0.37, 0.34, 0.4, 0.04, 0.01, 0.07, 0.0, 0.0, 0.11, 0.0, 0.02, 0.0, 0.32, 0.15, 0.01, 0.08, 0.01], "other_optical_frequencies_cm-1": [44, 77, 80, 113, 150, 187, 191, 218, 344], "highest_polar_longitudinal_frequency_cm-1": 500}, "structure": {"cell": {"a": 3.971, "b": 17.741, "c": 12.581}, "sites": [["Sr", "4a", 0, 0.1115, 0], ["Sr", "4a", 0, 0.1262, 0.3504], ["Bi", "4a", 0, 0.2032, 0.646], ["Al", "4a", 0, 0.4505, 0.263], ["S", "4a", 0, 0.0245, 0.6716], ["S", "4a", 0, 0.2867, 0.9951], ["S", "4a", 0, 0.3271, 0.31], ["S", "4a", 0, 0.3484, 0.6729], ["S", "4a", 0, 0.4919, 0.9184]], "relaxed_in": "r²SCAN", "starting_structure": "a calculated one from the Alexandria database"}, "ground_state": {"method": "r²SCAN", "program": "dft", "energy_above_hull_meV_per_atom": 12, "magnetic_order": "none"}, "notes_on_the_results": {"notes": ["The k-mesh may be coarse for the vibrations. It wasn't refined further, since a small error in their forces would change the static permittivity by under 4%.", "Of the 14.8 that the ions add to the mean permittivity, 2.70 comes from the vibration at 108 cm⁻¹ (kinetic energy 54% S and 36% Sr), 1.67 from that at 93 cm⁻¹ (38% S, 38% Sr and 18% Bi) and 1.67 from that at 76 cm⁻¹ (49% Sr, 36% S and 11% Bi). The lowest vibration that adds 0.1 or more is at 38 cm⁻¹ (47% Bi and 42% S), and adds 0.24. The polar vibrations' mean frequency, weighted by what each adds and taken over inverse squares, is 93 cm⁻¹.", "The lowest optical vibration's kinetic energy is 47% Bi and 42% S, and the highest one's 61% Al and 38% S."]}, "run_times": {"this_property": ["r²SCAN DFPT Γ-point phonons, permittivity and Born charges with their ground state (18 atoms, 40 k-points, further k-points of its own for the field's response): 96 s on 16 vCPUs (AMD EPYC)."]}}